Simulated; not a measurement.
{"formula": "LiSmCu2P2", "space_group": "P-3m1", "property": "vacancy", "of": {"defect": "Sm vacancy", "charge": 0}, "method": {"name": "r²SCAN supercell, relaxed in a fixed cell", "program": "our DFT code", "known_error": "In 25 pure metals the vacancy's energy was 0.3 eV from the measured one on average and up to 1.1 eV off; no alloy or metallic compound was checked, and of magnetic compounds only two oxides, whose O vacancies were 0.3 and 0.9 eV too high."}, "notes": ["The remaining notes are on the crystal's structure and ground state.", "Sm is calculated as trivalent, with its 4f electrons held in the core, so their moment and levels are left out. Its PAW file is pslibrary's, regenerated with an added f projector that was set by agreement with VASP."], "structure": {"cell": {"a": 3.991, "c": 6.677}, "sites": [["Li", "1a", 0, 0, 0], ["Sm", "1b", 0, 0, 0.5], ["Cu", "2d", "1/3", "2/3", 0.1643], ["P", "2d", "1/3", "2/3", 0.769]], "relaxed_in": "r²SCAN", "starting_structure": "a calculated one from the Materials Project"}, "values": {"formation_energy_with_its_atom_put_in_its_element_eV": null, "element_as": null, "change_of_net_moment_without_4f_moments_muB": null}, "ground_state": {"method": "r²SCAN", "program": "our DFT code", "energy_above_hull_meV_per_atom": 0, "magnetic_order_without_4f_moments": "none"}, "notes_on_the_results": {"notes": ["Its energy isn't settled. It seems to shift the Fermi level of so small a supercell, which can make its energy far too high. In a supercell of 54 atoms that repeats every 9.6 Å, the calculation gave 4.98 eV for the vacancy, against rhombohedral Sm (space group R-3m). A lone vacancy's energy in this crystal may be very different, so nothing here counts as a value. A learned potential (PET-OMat) gave DFT its first guess."]}, "run_times": {"this_property": ["The learned potential PET-OMat, relaxations of a supercell with a vacancy (53 atoms, 1 defect position): 24 s on 16 vCPUs (AMD EPYC).", "Our DFT code, r²SCAN relaxation in a fixed cell, 2 runs (3×3×3 k-mesh, 5 steps): 30 s (54 atoms) and 37 s (53 atoms) on 16 vCPUs (Intel Xeon).", "Our DFT code, r²SCAN single point, 5 runs: from 21 s (6 atoms, 1,575 k-points) to 55 s (53 atoms, 3×3×3 k-mesh) on 16 vCPUs, summing to 3.0 min.", "Our DFT code, r²SCAN single point (6 atoms, 243 k-points): 12 s on 4 vCPUs (Intel Xeon).", "Together these used 73 vCPU-minutes.", "Its runs, timed or not, include those on the perfect crystal, but not any shared ones behind its element's energy."]}}